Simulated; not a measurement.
{"formula": "SrMgH4", "space_group": "Cmc2_1", "property": "Raman spectrum", "method": {"name": "harmonic modes at Γ, from force constants, Born charges and Raman tensors by perturbation theory in r²SCAN, with Placzek's formula for a powder's areas at 532 nm and 300 K, off resonance", "program": "The DFT code, with our own scripts for the modes, their symmetries and their areas", "known_error": "In our tests on 40 insulators, half of 110 measured Raman lines were met within 1.4%, and nine in ten within 7%; the line of largest area was the one that is measured strongest in 8 of 10 crystals (whose spectra we took from memory), and no efficiency was set against a measured one."}, "notes": ["Strongest means of largest area. Widths aren't calculated, and a narrow line may stand taller.", "Only a few kinds of bond are examined in naming a mode's motion, so it may also stretch others.", "Stability away from Γ wasn't calculated.", "The remaining notes are on the crystal's structure and ground state.", "The gap in r²SCAN is typically 20 to 30% too narrow, by our tests."], "caution": "Some of these results are doubtful; see the notes after them.", "values": {"lines_allowed_by_symmetry": 33, "strongest_line_cm-1": 1367, "strongest_line_percent_of_area": 13, "strongest_line_efficiency_1e-9_per_cm_per_sr": 44, "total_efficiency_1e-9_per_cm_per_sr": 330, "lines": [{"frequency_cm-1": 84, "symmetry": "B2", "area_percent_of_strongest": 13, "kinetic_energy_and_motion": "Sr 80%, Mg 16%"}, {"frequency_cm-1": 87, "symmetry": "A1", "area_percent_of_strongest": 32, "kinetic_energy_and_motion": "Sr 95%"}, {"frequency_cm-1": 105, "symmetry": "A2", "area_percent_of_strongest": 2, "kinetic_energy_and_motion": "Sr 93%"}, {"frequency_cm-1": 173, "symmetry": "B2", "area_percent_of_strongest": 12, "kinetic_energy_and_motion": "Mg 65%, Sr 26%"}, {"frequency_cm-1": 185, "symmetry": "B1", "area_percent_of_strongest": 11, "kinetic_energy_and_motion": "Mg 74%, Sr 23%"}, {"frequency_cm-1": 186, "symmetry": "A1", "area_percent_of_strongest": 25, "kinetic_energy_and_motion": "Mg 74%"}, {"frequency_cm-1": 200, "symmetry": "A2", "area_percent_of_strongest": "<1", "kinetic_energy_and_motion": "Mg 92%"}, {"frequency_cm-1": 236, "symmetry": "A1", "area_percent_of_strongest": 36, "kinetic_energy_and_motion": "Mg 81%"}, {"frequency_cm-1": 252, "symmetry": "B2", "area_percent_of_strongest": 4, "kinetic_energy_and_motion": "Mg 75%, Sr 18%"}, {"frequency_cm-1": 533, "symmetry": "B2", "area_percent_of_strongest": 2, "kinetic_energy_and_motion": "H 93%"}, {"frequency_cm-1": 583, "symmetry": "B2", "area_percent_of_strongest": 9, "kinetic_energy_and_motion": "H 91%"}, {"frequency_cm-1": 584, "symmetry": "A1", "area_percent_of_strongest": 27, "kinetic_energy_and_motion": "H 91%"}, {"frequency_cm-1": 656, "symmetry": "B1", "area_percent_of_strongest": 11, "kinetic_energy_and_motion": "H 96%"}, {"frequency_cm-1": 657, "symmetry": "A1", "area_percent_of_strongest": 74, "kinetic_energy_and_motion": "H 97%"}, {"frequency_cm-1": 690, "symmetry": "A1", "area_percent_of_strongest": 10, "kinetic_energy_and_motion": "H 94%"}, {"frequency_cm-1": 726, "symmetry": "A2", "area_percent_of_strongest": 6, "kinetic_energy_and_motion": "H 100%"}, {"frequency_cm-1": 738, "symmetry": "B1", "area_percent_of_strongest": 3, "kinetic_energy_and_motion": "H 99%"}, {"frequency_cm-1": 751, "symmetry": "A2", "area_percent_of_strongest": 12, "kinetic_energy_and_motion": "H 100%"}, {"frequency_cm-1": 756, "symmetry": "A1", "area_percent_of_strongest": 69, "kinetic_energy_and_motion": "H 100%"}, {"frequency_cm-1": 761, "symmetry": "B2", "area_percent_of_strongest": 7, "kinetic_energy_and_motion": "H 97%"}, {"frequency_cm-1": 853, "symmetry": "B2", "area_percent_of_strongest": 2, "kinetic_energy_and_motion": "H 98%"}, {"frequency_cm-1": 868, "symmetry": "A2", "area_percent_of_strongest": 6, "kinetic_energy_and_motion": "H 99%"}, {"frequency_cm-1": 891, "symmetry": "B1", "area_percent_of_strongest": 71, "kinetic_energy_and_motion": "H 100%"}, {"frequency_cm-1": 922, "symmetry": "A1", "area_percent_of_strongest": 9, "kinetic_energy_and_motion": "H 99%"}, {"frequency_cm-1": 992, "symmetry": "B2", "area_percent_of_strongest": 5, "kinetic_energy_and_motion": "H 99%"}, {"frequency_cm-1": 1073, "symmetry": "A1", "area_percent_of_strongest": 47, "kinetic_energy_and_motion": "H 100%; stretches Mg–H"}, {"frequency_cm-1": 1119, "symmetry": "B2", "area_percent_of_strongest": 7, "kinetic_energy_and_motion": "H 99%; stretches Mg–H"}, {"frequency_cm-1": 1238, "symmetry": "A2", "area_percent_of_strongest": 4, "kinetic_energy_and_motion": "H 99%; stretches Mg–H"}, {"frequency_cm-1": 1244, "symmetry": "B2", "area_percent_of_strongest": 16, "kinetic_energy_and_motion": "H 99%; stretches Mg–H"}, {"frequency_cm-1": 1253, "symmetry": "A1", "area_percent_of_strongest": 97, "kinetic_energy_and_motion": "H 99%; stretches Mg–H"}, {"frequency_cm-1": 1259, "symmetry": "B1", "area_percent_of_strongest": 21, "kinetic_energy_and_motion": "H 99%; stretches Mg–H"}, {"frequency_cm-1": 1367, "symmetry": "A1", "area_percent_of_strongest": 100, "kinetic_energy_and_motion": "H 99%; stretches Mg–H"}, {"frequency_cm-1": 1431, "symmetry": "B2", "area_percent_of_strongest": 11, "kinetic_energy_and_motion": "H 100%; stretches Mg–H"}], "optical_modes_by_where_symmetry_allows_them": {"Raman": "6A2", "Raman and infrared": "11A1 + 5B1 + 11B2"}, "mean_electronic_permittivity": 3.8}, "structure": {"cell": {"a": 3.956, "b": 13.513, "c": 5.562}, "sites": [["Sr", "4a", 0, 0.1515, 0], ["Mg", "4a", 0, 0.4153, 0.0444], ["H", "4a", 0, 0.0752, 0.5733], ["H", "4a", 0, 0.3, 0.2464], ["H", "4a", 0, 0.3338, 0.7682], ["H", "4a", 0, 0.4616, 0.3858]], "relaxed_in": "r²SCAN", "starting_structure": "a calculated one from the Materials Project"}, "ground_state": {"method": "r²SCAN", "program": "dft", "energy_above_hull_meV_per_atom": 0, "magnetic_order": "none"}, "notes_on_the_results": {"notes": ["The line at 1253 cm⁻¹ is 97% as strong as the strongest, so a small error could make them change places.", "In the vibration at 1367 cm⁻¹, with the largest move of an atom taken as 0.1 Å, the first-order changes of length include −0.08 to +0.10 Å for Mg–H (1.88 to 2.00 Å long, and changing most at 1.88) and −0.04 to +0.03 Å for Sr–H (2.43 to 2.78 Å long, and changing most at 2.58).", "For the three strongest lines, the sites with at least 15% of the kinetic energy are: H4 (84%) in the A1 line at 1367 cm⁻¹; H3 (72%) and H2 (26%) in the A1 line at 1253 cm⁻¹; H3 (70%) in the A1 line at 657 cm⁻¹. An element's sites are numbered in the structure's order.", "Polar modes are given at their transverse frequencies, with only the Raman area that is scattered within about 15 cm⁻¹ of those. Their longitudinal and oblique waves scatter at other frequencies, up to 1444 cm⁻¹, and are left out of the lines, the total and the shares.", "The remaining notes are on the crystal's structure and ground state.", "Learned potentials relaxed some other structures of this formula and put them higher, and DFT didn't calculate them, so one may still be lower."]}, "run_times": {"this_property": ["r²SCAN DFPT Γ-point phonons, permittivity and Born charges with their ground state (12 atoms, 72 k-points, further k-points of its own for the field's response): 15 s on 16 vCPUs (AMD EPYC).", "r²SCAN DFPT Raman tensors and χ⁽²⁾ with their ground state (12 atoms, 48 k-points, 144-point k-mesh for the density and further k-points of its own for the field's response): 21 s on 16 vCPUs (AMD EPYC).", "Together these used 9.6 vCPU-minutes."]}}